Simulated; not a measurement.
{"formula": "Mn3Ni3AsP2", "space_group": "P-62m", "property": "relaxed structure and formation energy", "method": {"name": "r²SCAN", "program": "dft", "known_error": "On magnetic metals in our tests, it missed measured formation enthalpies by 0.08 eV per atom and volumes by 2% on average. Its competing phases and elements may have used any of our builds. Put on one zero, their energies agreed within 0.13 meV per atom in nine of ten, but about one magnetic run in fifty ended in another state."}, "notes": ["A learned potential took the relaxation's first steps, and DFT finished it. No distortion of lower symmetry was looked for, except any that an order of spins or orbitals brings, so the crystal may be unstable against one.", "The hull is built from a list of measured and predicted phases of these elements, in the same method. Most of those were relaxed by a learned potential and then loosely by DFT, which in a few left the potential's cell as it was.", "In our tests the cohesive energies of 22 transition metals missed by 0.4 eV per atom on average, and a compound carries its elements' errors in proportion.", "The states at the Fermi level are averaged over about 0.1 eV.", "Our list of phases has no other structure of this formula, so none was compared.", "r²SCAN can give a metal moments that are too large, or that the real one lacks, and can choose the wrong order.", "r²SCAN's large moments on Mn made several metals' volumes over 5% too large in our tests."], "caution": "Some of these results are doubtful; see the notes after them.", "values": {"formation_energy_eV_per_atom": -0.541, "energy_above_hull_meV_per_atom": 25, "cohesive_energy_eV_per_atom": 4.24, "band_gap_eV": 0.0, "states_at_fermi_level_per_eV_per_atom": 0.41, "unenhanced_sommerfeld_coefficient_mJ_per_K2_per_mol_of_atoms": 0.97, "density_g_per_cm3": 7.0, "volume_Å3_per_atom": 12.59, "magnetic_order": "antiferromagnetic", "kind_of_order_is_decided_in_this_method": true, "net_moment_μB_per_formula_unit": 0.0, "dimensions_of_bonding": 3, "is_polar": false, "nearest_neighbours_Å": {"Ni–P": 2.24, "Ni–As": 2.4, "Mn–As": 2.51}, "neighbours": {"Mn": "1 As at 2.51 Å, 4 P at 2.56 Å, 6 Ni (2 at 2.64 and 4 at 2.85 Å) and 4 Mn at 3.11 Å", "Ni": "2 P at 2.24 Å, 2 As at 2.40 Å, 6 Mn (2 at 2.64 and 4 at 2.85 Å) and 2 Ni at 2.71 Å [NiP₂As₂ tetrahedron, angles 99 to 114°]", "As": "6 Ni at 2.40 Å and 3 Mn at 2.51 Å [AsNi₆Mn₃ tricapped trigonal prism]", "P": "3 Ni at 2.24 Å and 6 Mn at 2.56 Å [PNi₃Mn₆ tricapped trigonal prism]"}, "lowest_mixture_of_other_formulas": [{"formula": "MnNiP", "space_group": "Pnma", "share_of_atoms": 0.608, "formation_energy_eV_per_atom": -0.64, "structure_is_from": "the Materials Project"}, {"formula": "Mn4Ni3As4", "space_group": "P-43m", "share_of_atoms": 0.306, "formation_energy_eV_per_atom": -0.432, "structure_is_from": "our own calculations"}, {"formula": "Mn6Ni16P7", "space_group": "Fm-3m", "share_of_atoms": 0.081, "formation_energy_eV_per_atom": -0.53, "structure_is_from": "the Materials Project"}, {"formula": "MnNi", "space_group": "Pm-3m", "share_of_atoms": 0.006, "formation_energy_eV_per_atom": -0.292, "structure_is_from": "the Materials Project"}], "energy_above_that_mixture_meV_per_atom": 25}, "structure": {"cell": {"a": 5.985, "c": 3.652}, "sites": [["Mn", "3f", 0.4192, 0, 0], ["Ni", "3g", 0.7385, 0, 0.5], ["As", "1a", 0, 0, 0], ["P", "2d", "1/3", "2/3", 0.5]], "relaxed_in": "r²SCAN", "before_relaxation": {"source": "a calculated one from the Open Quantum Materials Database", "space_group": "P-62m", "cell": {"a": 5.929, "c": 3.498}, "sites": [["Mn", "3f", 0.408, 0, 0], ["Ni", "3g", 0.7324, 0, 0.5], ["As", "1a", 0, 0, 0], ["P", "2d", "1/3", "2/3", 0.5]]}}, "notes_on_the_results": {"notes": ["Through its 1 As and 4 P, Mn shares edges with 6 Mn and 6 Ni, and corners with 10 Mn (Mn–As/P–Mn 120 to 139°) and 6 Ni. Through its 2 As and 2 P, Ni shares edges with 6 Mn and 2 Ni, and corners with 6 Mn and 10 Ni (Ni–As/P–Ni 99 to 142°).", "The formation energy is relative to antiferromagnetic δ-Mn (lower in r²SCAN than its usual form), ferromagnetic fcc Ni, black As (not its usual form) and black P (measured enthalpies usually start from red P or else from white P, which lies higher).", "A non-collinear magnetic order, of which none was calculated, is likely to be lower.", "In its magnetic order, a distortion shifts atoms by up to 0.01 Å, which is averaged out in the structure that is given."]}, "run_times": {"relaxation_and_ground_state": ["The learned potential PET-OMat, first guess at the structure, which DFT may not use (9 atoms): 8 s on 4 vCPUs (Intel Xeon).", "r²SCAN single point, 5 runs (spin-polarised): from 13 s (9 atoms, 112 k-points) to 52 s (9 atoms, 1,134 k-points) on 4 vCPUs (AMD EPYC), summing to 2.3 min.", "r²SCAN single point, 9 runs (18 atoms, spin-polarised): from 15 s (180 k-points, light settings) to 44 s (540 k-points) on 16 vCPUs (AMD EPYC), summing to 3.3 min.", "r²SCAN relaxation, 3 runs (spin-polarised): from 20 s (9 atoms, 539 k-points, 6 steps) to 49 s (18 atoms, 192 k-points, 6 steps) on 16 vCPUs (AMD EPYC), summing to 1.8 min.", "r²SCAN single point with band energies (18 atoms, 392 k-points, bands at 197 k-points, spin-polarised): 65 s on 16 vCPUs (AMD EPYC).", "Together these used 1.8 vCPU-hours."]}}